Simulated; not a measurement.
{"formula": "Rb3La2BiTe6", "space_group": "C2/m", "property": "orbital make-up of the electronic states", "method": {"name": "r²SCAN+rVV10, with Löwdin's projections of the states", "program": "our DFT code", "known_error": "In our tests on 61 crystals, our DFT code and VASP agreed within 0.05 eV on a centre and 1 point on a share nine times in ten, but another choice of orbitals often changes a share by 10 to 60% of itself, and typically moves a centre by 0.1 eV, or by 0.3 for an early metal's d and 0.7 for a metal's p."}, "notes": ["Our DFT code projects the states on free atoms' orbitals, made orthogonal by Löwdin's method, and our own script averages over energy, so counts and shares are approximate.", "A shell's centre is the mean energy of the middle 80% of its filled states, over all its element's atoms, and its marks are the means around their 10% and 90% points. Its count includes its share of the bonds, so a formally empty shell has one too.", "Energies are from the valence-band top, and states are counted down to −12 eV, or −17 for Rb 4p, La 5d, Bi 6s, Bi 6p, Te 5s and Te 5p. A shell may have gaps between its marks, so its centre is a mean and needn't be a level. Weight in a distant band can pull a mark far out, and the centre too.", "The shares of the highest filled and the lowest empty state are means over any states that are degenerate with them. Those within 0.3 eV can differ, since a flatter band nearby can outweigh that state.", "The rest of the states lies in shells that aren't named, such as most elements' outer s, or in no orbital, as between the atoms. Most metals' empty p shells aren't projected on, so their neighbours' counts and shares take in part of that weight.", "The d shell of La is wide enough to take in part of the neighbours' states, so its weight in the filled states can be too high.", "The f shell of La is empty in the free atom, so its count is mixed in from other states, and its weight in the filled states depends much on the projection.", "r²SCAN puts the empty f levels of La too low, so their share of the lowest empty states can be too high.", "These states are calculated without spin–orbit coupling, which would split Bi 6p, Rb 4p and Te 5p.", "The remaining notes are on the crystal's structure and ground state.", "Without spin–orbit coupling, the gap in r²SCAN+rVV10 of a compound of Pb, Bi or Po can be far wider than the real one, as it is in PbTe and Bi₂Te₃.", "With spin–orbit coupling a gap in r²SCAN+rVV10 is usually too narrow, so it needn't be nearer the real one than the gap without."], "structure": {"cell": {"a": 8.086, "b": 14.007, "c": 8.851, "beta": 107.75}, "sites": [["Rb", "2a", 0, 0, 0], ["Rb", "4g", 0, 0.332, 0], ["La", "4h", 0, 0.1665, 0.5], ["Bi", "2d", 0, 0.5, 0.5], ["Te", "4i", 0.2428, 0, 0.7089], ["Te", "8j", 0.2329, 0.3365, 0.7083]], "relaxed_in": "r²SCAN+rVV10", "starting_structure": "a calculated one from the Alexandria database"}, "values": {"filled_shells": {"Rb 4p": {"electrons_per_atom": 6.0, "centre_eV": -10.66, "lower_mark_eV": -10.8, "upper_mark_eV": -10.3}, "La 5d": {"electrons_per_atom": 1.8, "centre_eV": null, "lower_mark_eV": null, "upper_mark_eV": -0.6}, "La 4f": {"electrons_per_atom": 0.2, "centre_eV": -0.5, "lower_mark_eV": -2.7, "upper_mark_eV": -0.1}, "Bi 6s": {"electrons_per_atom": 2.0, "centre_eV": -10.16, "lower_mark_eV": -11.4, "upper_mark_eV": -4.3}, "Bi 6p": {"electrons_per_atom": 2.4, "centre_eV": null, "lower_mark_eV": null, "upper_mark_eV": -1.8}, "Te 5s": {"electrons_per_atom": 1.8, "centre_eV": -9.51, "lower_mark_eV": -10.6, "upper_mark_eV": -8.7}, "Te 5p": {"electrons_per_atom": 4.8, "centre_eV": -1.05, "lower_mark_eV": -2.5, "upper_mark_eV": -0.2}}, "shares_within_0.3_eV_of_the_valence_band_top_percent": {"Te 5p": 89, "La 4f": 3, "La 5d": 2, "Bi 6s": 2, "the rest": 3}, "shares_within_0.3_eV_of_the_conduction_band_bottom_percent": {"La 5d": 49, "Bi 6p": 19, "La 4f": 10, "Te 5p": 9, "Te 5s": 1, "the rest": 12}, "shares_of_the_highest_filled_state_percent": {"Te 5p": 89, "La 4f": 5, "Bi 6p": 2, "La 5d": 2, "the rest": 2}, "shares_of_the_lowest_empty_state_percent": {"La 5d": 68, "Te 5p": 6, "La 4f": 2, "the rest": 24}}, "ground_state": {"method": "r²SCAN+rVV10", "program": "our DFT code", "energy_above_hull_meV_per_atom": 8, "magnetic_order": "none"}, "notes_on_the_results": {"notes": ["Part of La 5d lies far down, among the s bands, which pull its lower mark down to −8.3 eV, and can pull its centre too, which comes out at −1.86 eV, so neither is given as a value.", "Part of Bi 6p lies far down, among the s bands, which pull its lower mark down to −7.8 eV, and can pull its centre too, which comes out at −2.90 eV, so neither is given as a value.", "The highest energy at which Rb 4p holds most of the states is −10.53 eV, and the next band begins 0.75 eV above that."]}, "run_times": {"this_property": ["Our DFT code, r²SCAN+rVV10 single point with density of states (12 atoms, 48 k-points, 567-point k-mesh for the density of states): 91 s on 16 vCPUs (Intel Xeon)."]}}